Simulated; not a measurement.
{"formula": "ThCoSn", "space_group": "P-62m", "property": "Bader charges", "method": {"name": "r²SCAN, with Bader's analysis of the density", "program": "our DFT code", "known_error": "In our tests on over 100 crystals, our DFT code's and VASP's mean charges of an element differed by 0.01 e in the median, and by about 0.3 e at most, in perchlorates, where our DFT code's match a calculation with all the electrons."}, "notes": ["Sites are numbered by element in the order of the structure's list, and are given only where an element's atoms differ by 0.05 e or more.", "A Bader charge is not an oxidation state: in a salt it's usually smaller, and in an alloy it also counts how the atoms share the space.", "Our own script averages the atoms' charges, and gives any maximum of the density on a bond between two like atoms of a non-metal or metalloid to those atoms.", "Electrons between the atoms, as in an electride, count as an atom's unless the density has a maximum there.", "The values leave out spin–orbit coupling."], "values": {"mean_charges_e": {"Th": 1.45, "Co": -0.95, "Sn": -0.51}, "charges_of_unlike_sites_e": {"Co1": -0.7, "Co2": -1.07}, "mean_basin_volumes_Å3": {"Th": 22.8, "Co": 17.3, "Sn": 22.9}}, "structure": {"cell": {"a": 7.339, "c": 4.053}, "sites": [["Th", "3f", 0.4142, 0, 0], ["Co", "1a", 0, 0, 0], ["Co", "2d", "1/3", "2/3", 0.5], ["Sn", "3g", 0.7523, 0, 0.5]], "relaxed_in": "r²SCAN", "starting_structure": "a calculated one from the Materials Project"}, "ground_state": {"method": "r²SCAN", "program": "our DFT code", "energy_above_hull_meV_per_atom": 0, "magnetic_order": "none"}, "run_times": {"this_property": ["Our DFT code, r²SCAN single point with Bader charges (9 atoms, 588 k-points): 52 s on 4 vCPUs (AMD EPYC)."]}}